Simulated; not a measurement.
{"formula": "NiPdAs6", "space_group": "C2/m", "property": "relaxed structure and formation energy", "method": {"name": "r²SCAN", "program": "dft", "known_error": "On compounds other than oxides and halides in our tests, it missed measured formation enthalpies by 0.06 eV per atom and volumes by 1.6% on average. Its competing phases and elements may have used any of our builds. Put on one zero, their energies agreed within 0.13 meV per atom in nine of ten, but about one magnetic run in fifty ended in another state."}, "notes": ["A learned potential took the relaxation's first steps, and DFT finished it. No distortion of lower symmetry was looked for, except any that an order of spins or orbitals brings, so the crystal may be unstable against one.", "The hull is built from a list of measured and predicted phases of these elements, in the same method. Most of those were relaxed by a learned potential and then loosely by DFT, which in a few left the potential's cell as it was.", "In our tests the cohesive energies of 22 transition metals missed by 0.4 eV per atom on average, and a compound carries its elements' errors in proportion.", "The states at the Fermi level are averaged over about 0.1 eV.", "A label such as As1 counts that element's sites, in the structure's order.", "Our list of phases has no other structure of this formula, so none was compared."], "values": {"formation_energy_eV_per_atom": -0.195, "energy_above_hull_meV_per_atom": 39, "cohesive_energy_eV_per_atom": 3.44, "band_gap_eV": 0.0, "states_at_fermi_level_per_eV_per_atom": 0.54, "unenhanced_sommerfeld_coefficient_mJ_per_K2_per_mol_of_atoms": 1.28, "density_g_per_cm3": 6.61, "volume_Å3_per_atom": 19.3, "magnetic_order": "none", "dimensions_of_bonding": 3, "is_polar": false, "nearest_neighbours_Å": {"Ni–As": 2.4, "Pd–As": 2.49}, "neighbours": {"Ni": "6 As (4 at 2.40 and 2 at 2.43 Å) [NiAs₆ octahedron, angles 82 to 98°]", "Pd": "6 As (2 at 2.49 and 4 at 2.52 Å) [PdAs₆ octahedron, angles 81 to 99°]", "As1": "2 Pd at 2.49 Å and 2 As at 2.51 and 2.53 Å", "As2": "2 Ni at 2.43 Å and 2 As at 2.51 and 2.53 Å", "As3": "1 Ni at 2.40 Å, 2 As at 2.51 and 2.53 Å and 1 Pd at 2.52 Å", "As4": "1 Ni at 2.40 Å, 2 As at 2.50 and 2.53 Å and 1 Pd at 2.52 Å"}, "lowest_mixture_of_other_formulas": [{"formula": "NiAs2", "space_group": "Pnnm", "share_of_atoms": 0.375, "formation_energy_eV_per_atom": -0.28, "structure_is_from": "the Materials Project"}, {"formula": "PdAs2", "space_group": "Pa-3", "share_of_atoms": 0.375, "formation_energy_eV_per_atom": -0.345, "structure_is_from": "the Materials Project"}, {"formula": "As", "share_of_atoms": 0.25}], "energy_above_that_mixture_meV_per_atom": 39}, "structure": {"cell": {"a": 12.003, "b": 8.509, "c": 8.515, "beta": 134.76}, "sites": [["Ni", "4e", 0.25, 0.25, 0], ["Pd", "4f", 0.25, 0.25, 0.5], ["As", "4i", 0.142, 0, 0.2847], ["As", "4i", 0.1517, 0, 0.9975], ["As", "8j", 0.0093, 0.3514, 0.6564], ["As", "8j", 0.1484, 0.353, 0.1405]], "relaxed_in": "r²SCAN", "before_relaxation": {"source": "a calculated one from the Alexandria database", "space_group": "C2/m", "cell": {"a": 12.094, "b": 8.588, "c": 8.59, "beta": 134.66}, "sites": [["Ni", "4e", 0.25, 0.25, 0], ["Pd", "4f", 0.25, 0.25, 0.5], ["As", "4i", 0.1432, 0, 0.2859], ["As", "4i", 0.1531, 0, 0.9981], ["As", "8j", 0.0092, 0.351, 0.6576], ["As", "8j", 0.1488, 0.3517, 0.1407]]}}, "notes_on_the_results": {"notes": ["Through its 6 As, Ni shares corners with 2 Ni (Ni–As–Ni 123°) and 4 Pd. Through its 6 As, Pd shares corners with 4 Ni and 2 Pd (Pd–As–Pd 117°).", "The formation energy is relative to ferromagnetic fcc Ni, fcc Pd (ferromagnetic in r²SCAN, unlike the real metal; the moments lower that metal by about 10 meV per Pd atom) and black As (not its usual form).", "The relaxed crystal is itself among the listed phases, one from Alexandria.", "No lower state came from starting with parallel or opposed spins."]}, "run_times": {"relaxation_and_ground_state": ["The learned potential PET-OMat, first guess at the structure, which DFT may not use (16 atoms): 8 s on 4 vCPUs (AMD EPYC).", "r²SCAN single point, 3 runs (16 atoms): from 28 s (96 k-points, light settings) to 30 s (105 k-points, light settings) on 4 vCPUs (Intel Xeon), summing to 88 s.", "r²SCAN single point, 8 runs: from 14 s (16 atoms, 105 k-points, spin-polarised, light settings) to 57 s (32 atoms, 48 k-points, spin-polarised, light settings) on 16 vCPUs (Intel Xeon), summing to 4.4 min.", "r²SCAN relaxation (16 atoms, 108 k-points, 5 steps): 23 s on 16 vCPUs (Intel Xeon).", "r²SCAN single point with band energies (16 atoms, 180 k-points, bands at 239 k-points): 37 s on 16 vCPUs (Intel Xeon).", "Together these used 93 vCPU-minutes."]}}